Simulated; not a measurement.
{"formula": "C22H38Cl2O8P2Pt", "space_group": "P-1", "property": "Bader charges", "method": {"name": "r²SCAN+rVV10, with Bader's analysis of the density", "program": "our DFT code", "known_error": "In our tests on over 100 crystals, our DFT code's and VASP's mean charges of an element differed by 0.01 e in the median, and by about 0.3 e at most, in perchlorates, where our DFT code's match a calculation with all the electrons."}, "notes": ["Sites are numbered by element in the order of the structure's list, and are given only where an element's atoms differ by 0.05 e or more.", "A Bader charge is not an oxidation state: in a salt it's usually smaller, and in an alloy it also counts how the atoms share the space.", "Our own script averages the atoms' charges, and gives any maximum of the density on a bond between two like atoms of a non-metal or metalloid to those atoms.", "The values leave out spin–orbit coupling.", "The remaining notes are on the crystal's structure and ground state.", "In a crystal of molecules, the gap in r²SCAN+rVV10 was typically 35 to 45% narrower than by G₀W₀ in our tests.", "With spin–orbit coupling a gap in r²SCAN+rVV10 is usually too narrow, so it needn't be nearer the real one than the gap without."], "structure": {"cell": {"a": 7.822, "b": 8.03, "c": 11.628, "alpha": 78.2, "beta": 89.2, "gamma": 66.76}, "sites": [["Pt", "1a", 0, 0, 0], ["H", "2i", 0.0009, 0.9703, 0.696], ["H", "2i", 0.0772, 0.3029, 0.5834], ["H", "2i", 0.088, 0.8883, 0.4465], ["H", "2i", 0.1295, 0.6819, 0.7035], ["H", "2i", 0.1576, 0.1958, 0.7336], ["H", "2i", 0.1288, 0.5761, 0.9612], ["H", "2i", 0.1956, 0.5579, 0.588], ["H", "2i", 0.2422, 0.9347, 0.3445], ["H", "2i", 0.2381, 0.3385, 0.0308], ["H", "2i", 0.2871, 0.4459, 0.7355], ["H", "2i", 0.3438, 0.0136, 0.0953], ["H", "2i", 0.3736, 0.4724, 0.9958], ["H", "2i", 0.3921, 0.242, 0.2297], ["H", "2i", 0.4141, 0.278, 0.5409], ["H", "2i", 0.4121, 0.7004, 0.5525], ["H", "2i", 0.4211, 0.1461, 0.9061], ["H", "2i", 0.4866, 0.8993, 0.2302], ["H", "2i", 0.4988, 0.4017, 0.2185], ["H", "2i", 0.4991, 0.8721, 0.5593], ["C", "2i", -0.0021, 0.508, 0.3004], ["C", "2i", 0.0412, 0.3021, 0.6748], ["C", "2i", 0.1152, 0.909, 0.3534], ["C", "2i", 0.1327, 0.739, 0.3091], ["C", "2i", 0.1643, 0.548, 0.6802], ["C", "2i", 0.2119, 0.5185, 0.1463], ["C", "2i", 0.2398, 0.4754, 0.0255], ["C", "2i", 0.3165, 0.4051, 0.3604], ["C", "2i", 0.3698, 0.3829, 0.2365], ["C", "2i", 0.4543, 0.8849, 0.1425], ["C", "2i", 0.4644, 0.2682, 0.4536], ["P", "2i", 0.1855, 0.7586, 0.1503], ["O", "2i", 0.039, 0.5058, 0.1803], ["O", "2i", 0.1506, 0.3731, 0.3788], ["O", "2i", 0.289, 0.5855, 0.3769], ["O", "2i", 0.4006, 0.7315, 0.1534], ["Cl", "2i", 0.2453, 0.8911, 0.8835]], "relaxed_in": "r²SCAN+rVV10", "starting_structure": "a measured one from the Crystallography Open Database"}, "values": {"mean_charges_e": {"Pt": 0.23, "H": 0.04, "C": 0.21, "P": 1.91, "O": -1.16, "Cl": -0.51}, "charges_of_unlike_sites_e": {"H1": 0.05, "H2": 0.06, "H3": 0.03, "H4": 0.04, "H5": 0.06, "H6": 0.06, "H7": 0.05, "H8": 0.02, "H9": 0.01, "H10": 0.04, "H11": 0.05, "H12": 0.04, "H13": 0.03, "H14": 0.03, "H15": 0.05, "H16": 0.07, "H17": 0.03, "H18": 0.07, "H19": 0.02, "C1": 0.97, "C2": -0.03, "C3": -0.02, "C4": 0.01, "C5": -0.02, "C6": 0.0, "C7": -0.01, "C8": 0.98, "C9": 0.0, "C10": 0.45, "C11": 0.0, "O1": -1.09, "O2": -1.12, "O3": -1.08, "O4": -1.36}, "mean_basin_volumes_Å3": {"Pt": 25.5, "H": 6.6, "C": 7.8, "P": 9.8, "O": 13.4, "Cl": 29.1}}, "ground_state": {"method": "r²SCAN+rVV10", "program": "our DFT code", "energy_above_hull_meV_per_atom": 172, "magnetic_order": "none"}, "notes_on_the_results": {"notes": ["The basins leave out 3% of the cell, where the density is under 0.001 electrons per bohr³."]}, "run_times": {"this_property": ["Our DFT code, r²SCAN+rVV10 single point with Bader charges (73 atoms, 75 k-points): 36 s on 16 vCPUs (AMD EPYC)."]}}